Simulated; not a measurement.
{"formula": "AgCuAl2O4", "space_group": "P-6m2", "property": "point defect", "of": {"defect": "Al vacancy"}, "method": {"name": "HSE06 supercell at one k-point, with the atoms held where r²SCAN left them after a search in PBEsol, and corrected for its size", "program": "VASP 6.6.1, with our DFT code for the band gap and the permittivities, and pydefect 0.10.1 for the correction", "known_error": "This sort of defect wasn't checked systematically, but donors' levels deeper than 0.1 eV were 0.3 eV from measured ones on average, and anion vacancies' 0.5 eV."}, "notes": ["Charges from +1 to −3 were calculated, in a supercell of 96 atoms whose images lie 9.9 Å apart. There, at one mean-value k-point, away from Γ, VASP relaxed 28 defect structures with PBEsol, and then, with r²SCAN, the best at each charge that the defect held. A relaxation stops, often at its first step in the second functional, once it is predicted to gain under 4 meV more in the first or 8 meV in the second, and that gain is counted. One that runs out of steps may have up to 50 meV left. The size correction (after Kumagai and Oba) uses a static permittivity of 7.4 to 10.7 by axis.", "At a charge of −1 or above, the vacancy's holes can bond the anions around it in many ways. So further starting structures brought those anions together, or moved one towards the empty site. The most promising new structures, if any, were also relaxed in r²SCAN, and count where it finds them clearly lower. A still lower one isn't ruled out.", "Each charge's spin was chosen at a k-point that splits degenerate levels, and in PBEsol unless another came close there, so a higher one may be the true one.", "The remaining notes are on the crystal's structure and ground state.", "r²SCAN binds monovalent Cu in oxides too weakly against divalent Cu and the metal, by about 0.1 eV for each Cu atom in our test against measurement. So it makes Cu₂O unstable against CuO and Cu, though the real one is stable.", "r²SCAN puts Cu's and Ag's filled d levels too high, so such a compound's gap is typically 0.8 to 1.5 eV too narrow, and can close."], "caution": "Some of these results are doubtful; see the notes after them.", "values": {"host_band_gap_eV": 2.34, "stable_charges": [0, -1, -2, -3], "further_charges_may_be_stable": true, "transition_levels": [{"charges": "0/-1", "above_valence_band_eV": null, "below_conduction_band_eV": null}, {"charges": "-1/-2", "above_valence_band_eV": 0.89, "below_conduction_band_eV": 1.45}, {"charges": "-2/-3", "above_valence_band_eV": 1.14, "below_conduction_band_eV": 1.2}]}, "structure": {"cell": {"a": 2.864, "c": 11.775}, "sites": [["Ag", "1a", 0, 0, 0], ["Cu", "1d", "1/3", "2/3", 0.5], ["Al", "2i", "2/3", "1/3", 0.2606], ["O", "2g", 0, 0, 0.1794], ["O", "2h", "1/3", "2/3", 0.3421]], "relaxed_in": "r²SCAN", "starting_structure": "a calculated one from the Open Quantum Materials Database"}, "ground_state": {"method": "r²SCAN", "program": "our DFT code", "energy_above_hull_meV_per_atom": 27, "magnetic_order": "none"}, "notes_on_the_results": {"notes": ["VASP then ran HSE06 on three of the defect's structures and on the perfect cell, with the atoms held. Those are the states that were stable in r²SCAN or might become so, and the hybrid hasn't tested any other charge. The valence-band top is the perfect cell's highest level, moved by r²SCAN's step from its k-point to the true top, and the gap of 2.3 eV is HSE06's by our DFT code.", "As the Fermi level rises through the gap, the defect's charge goes from 0 to −1, then −2, then −3. (0/−1) isn't settled: at a charge of 0, a further hole may well be held like the one before it, but this method can't show by how much. (−1/−2) lies 0.89 eV above the valence-band top and 1.45 eV below the conduction-band bottom. (−2/−3) lies 1.14 eV above the valence-band top and 1.20 eV below the conduction-band bottom. It isn't known whether the defect can turn positive.", "Counting from the valence-band top, the study from r²SCAN's energies, in the same gap, has (0/−1) not settled; (−1/−2) at 0.33 eV; (−2/−3) at 0.69 eV.", "At a charge of −3, its 6 nearest O (at first 1.91 Å away) move about 0.2 Å outwards. At a charge of −2, with one unpaired electron and 51% of the atoms' spin on two Cu, its 6 nearest O (at first 1.91 Å away) move about 0.2 Å outwards. At a charge of −1, with two unpaired electrons and 62% of the atoms' spin on five Cu, its 6 nearest O (at first 1.91 Å away) move about 0.2 Å outwards.", "The study in r²SCAN has these doubts, which the hybrid hasn't tested. With the Fermi level at the valence-band top, Cu on Al's site and a distant vacancy of Cu together cost 3.3 eV less, so there this vacancy may turn into such a pair."]}, "run_times": {"this_property": ["Our DFT code, r²SCAN single point (8 atoms, 128 k-points): 7 s on 4 vCPUs (AMD EPYC).", "Our DFT code, HSE06 single point with band energies (8 atoms, 300 k-points, bands at 4 k-points): 55 s on 16 vCPUs (AMD EPYC).", "Our DFT code, r²SCAN single point with band energies (8 atoms, 300 k-points, bands at 4 k-points): 6 s on 4 vCPUs (AMD EPYC).", "Our DFT code, r²SCAN DFPT Γ-point phonons, permittivity and Born charges with their ground state (8 atoms, 300 k-points, further k-points of its own for the field's response): 18 s on 16 vCPUs (AMD EPYC).", "pydefect, finite-size charge corrections, 40 runs: 2 to 5 s each on 4 vCPUs, summing to 2.0 min.", "Its runs, timed or not, include those on the perfect crystal, and the semilocal search for the defect's structures."]}}